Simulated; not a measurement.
{"formula": "Rb3Sc3TiSe8", "space_group": "R-3m", "property": "refractive index and optical absorption", "method": {"name": "r²SCAN+rVV10 by independent particles, moved to HSE06's gap, without excitons, local fields, phonons or spin–orbit coupling", "program": "dft", "known_error": "In our tests on 54 crystals with direct gaps over 1.2 eV, it missed the refractive index measured below the gap by 3% on average, while Abbe numbers were about a quarter too high, and absorption near the edge was often only half the measured."}, "notes": ["The onsets share the error of HSE06's gap. In our tests on 150 semiconductors to which it gave 1 to 4 eV, HSE06 missed the measured gap by 0.3 eV on average, and was up to about 1 eV too narrow in ionic ones."], "caution": "Some of these results are doubtful; see the notes after them.", "structure": {"cell": {"a": 7.763, "c": 24.044}, "sites": [["Rb", "9d", 0.5, 0, 0.5], ["Sc", "9e", 0.5, 0, 0], ["Ti", "3a", 0, 0, 0], ["Se", "6c", 0, 0, 0.2708], ["Se", "18h", 0.1609, 0.8391, 0.0609]], "relaxed_in": "r²SCAN+rVV10", "starting_structure": "a calculated one from the Alexandria database"}, "values": {"refractive_index_at_long_wavelengths": 2.58, "electronic_permittivity": 6.63, "refractive_index_at_589_nm": 2.84, "refractive_index_at_589_nm_by_polarisation": {"across c": 2.93, "along c": 2.66}, "birefringence_at_long_wavelengths": 0.336, "birefringence_at_589_nm": 0.271, "abbe_number": null, "onset_of_direct_absorption_at_1_per_μm_eV": 1.55, "onset_above_band_gap_eV": 0.07, "onset_of_direct_absorption_at_10_per_μm_eV": 2.34, "direct_absorption_at_589_nm_per_μm": 6.4, "efficiency_of_an_ideal_solar_cell_0.5_μm_thick_by_direct_absorption_percent": 30.0}, "ground_state": {"method": "r²SCAN+rVV10", "program": "dft", "energy_above_hull_meV_per_atom": 11, "magnetic_order": "none"}, "notes_on_the_results": {"notes": ["Every transition is moved up by 0.63 eV, which makes the least direct gap 1.49 eV, as in HSE06. That is also its band gap.", "The transition across r²SCAN+rVV10's least direct gap, at Γ, is weak: its Kane energy 2|p|²/m is 0.07 eV, as a mean over polarisations (0.11 across c and 0.00 along c). That is summed over the 2 transitions within about 0.03 eV of the lowest. The first transition at that point whose mean Kane energy is 1 eV or more lies 1.06 eV higher.", "Some polarisation reaches 1 per μm at 1.54 eV, and at 2.14 eV all of them do, a spread of 0.60 eV. By axis, it is first reached at 1.54 eV across c and 2.14 eV along c.", "Up to 8 eV, the mean ε₂, smoothed by 0.1 eV, has peaks of 5.7 at 3.7 eV and 7.6 at 5.3 eV.", "Light of 589 nm lies above the direct gap, so the index there is the real part of a complex one, which we haven't tested and which can change fast with the wavelength. The mean index rises by 0.1647 from 656 to 486 nm, for an Abbe number of 11.2, which doesn't count, since the crystal absorbs at or near those wavelengths.", "Sunlight (AM1.5G) offers 29.4 mA/cm² above the band gap of 1.49 eV, of which a film 500 nm thick on a mirror, with no reflection at its front, absorbs 27.4. With only the radiative loss of a perfect absorber with that gap, a film's efficiency would be 30.0%.", "Spin–orbit coupling, which is left out, narrows the least direct gap by 0.16 eV, and may move the onsets by as much. The absorption at 589 nm could then be much stronger.", "The remaining notes are on the crystal's structure and ground state.", "At its size, the gap in r²SCAN+rVV10 is typically 20 to 40% too narrow, by our tests, and can be under half the real one."]}, "run_times": {"this_property": ["HSE06 single point with band energies (15 atoms, 50 k-points, bands at 2 k-points): 71 s on 16 vCPUs (Intel Xeon).", "r²SCAN+rVV10 single point with independent-particle optics (15 atoms, 108 k-points, 195 bands, k·p interpolation between the k-points): 2.2 min on 4 vCPUs (Intel Xeon).", "r²SCAN+rVV10 single point with independent-particle optics (15 atoms, 108 k-points, 1 k-point for the optics, 44 empty bands): 30 s on 4 vCPUs (AMD EPYC).", "Together these used 30 vCPU-minutes."]}}